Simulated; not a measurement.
{"property": "migration barrier of a dopant or an impurity", "host": "YF3", "host_structure": "orthorhombic", "guest": "Hf", "defect": "interstitial Hf", "charge": 4, "unpaired_electrons": 0, "choice_of_charge": "A rough first look in r²SCAN tried the charges +4, +3 and +2. This one was taken as the lowest of those over part of the gap. It needn't be the stable one at a given Fermi level.", "definition": "The highest point of the lowest path that was found on which the guest can travel without end in at least one direction, counted from the defect's lowest form (a form is a relaxed local minimum), at a fixed charge and spin. As for diffusion in equilibrium, the path needn't pass through that form, though a guest that starts there has to get out of it first. The guest may take a host atom's site while that atom stays beside it (within 3.3 Å for the lowest form, unless the path has a lower one, and about 4.6 Å on the way, or 0.3 Å more in the larger cell). It leaves out the energy to form the defect, and any trapping at others.", "method": "Plane-wave PAW DFT in our DFT code, on the host's r²SCAN lattice, with the supercell fixed and all atoms free. Forms were relaxed from many starts and joined by climbing-image elastic bands, in r²SCAN at 420 eV, in 64 sites with one mean-value k-point. The search then went on from its low forms and hops in 256 sites with the Γ point. In all it took 177 relaxations and 166 bands in r²SCAN. r²SCAN's barrier is from single points on the deciding structures, at 520 eV with one mean-value k-point. HSE06's adds to each of those the change from r²SCAN to HSE06 in the 64-site cell, where both relaxed the forms and the bands. HSE06 had no search of its own. The barrier has no spin polarisation. Single points at 420 eV, with the searches' k-points, then tested the lowest form and the highest saddle against r²SCAN's triplet and, if that lay under 2.5 eV above, against a start with opposite spins. Warnings about magnetism can come from those. A charged cell has a uniform background, and no correction, which would nearly cancel in a barrier. There is no zero-point, thermal, spin–orbit or added dispersion term.", "known_errors": "Against measured barriers of interstitials, r²SCAN missed 13 in covalent semiconductors, mostly silicon, by 0.11 eV on average (at worst 0.75 too low); 5 of H, Li and He in TiO₂, SnO₂ and In₂O₃ by 0.42 eV on average (at worst 1.15 too low); and 10 loosely measured ones, most in nitrides, by 0.43 eV on average (at worst 1.15 too low). HSE06 did about as well. None was of a halogen or in HfO₂, ZrO₂ or Al₂O₃, and a measured barrier can include trapping or be along a harder direction. The search can miss a lower form or path. A second one, with other random starts and twice the effort, moved 3 of 97 barriers by over 0.1 eV. VASP, on the same structures, came within 0.02 eV of 18 r²SCAN barriers of closed-shell defects in hosts with a gap, on average, and 0.11 at worst.", "doubts": ["Some of these results are doubtful; see the notes after them."], "migration_barrier_eV": {"r2SCAN": 1.52, "HSE06": 1.58}, "r2SCAN_barrier_is_for_travel": "along [0 1 0]", "directions": {"about": "These are r²SCAN's as relaxed, and those by extent count from form A. Directions and planes are in the conventional cell, and stand for their equivalents, which together may span more dimensions than one path does. All but the lowest had a lighter search, and so are upper bounds.", "r2SCAN_barriers_by_extent_of_travel_eV": {"along [0 1 0]": 1.52, "in all three dimensions": 1.88}}, "path": {"about": "Structures and energies here are r²SCAN's as relaxed, before the final single points, and energies count from form A. A letter stands for all of a form's copies by symmetry, and a hop may be taken either way. Up to five of the lowest forms are listed, with those on the path. Other atoms than those named may lie well off their sites.", "forms": {"A": {"r2SCAN_energy_eV": 0.0, "is": "Hf between the sites. Nearest to the guest are 8 F at 2.01 to 2.19 Å."}, "B": {"r2SCAN_energy_eV": 0.03, "is": "Hf between the sites. Nearest to the guest are 8 F at 2.00 to 2.17 Å."}, "C": {"r2SCAN_energy_eV": 0.07, "is": "Hf between the sites, with a displaced Y atom 3.2 Å from it. Nearest to the guest are 8 F at 1.99 to 2.30 Å."}, "D": {"r2SCAN_energy_eV": 0.15, "is": "Hf between the sites. Nearest to the guest are 9 F at 2.00 to 2.32 Å."}, "E": {"r2SCAN_energy_eV": 0.18, "is": "Hf between the sites. Nearest to the guest are 8 F at 1.99 to 2.25 Å."}, "F": {"r2SCAN_energy_eV": 0.36, "is": "Hf between the sites. Nearest to the guest are 8 F at 1.96 to 2.19 Å."}, "G": {"r2SCAN_energy_eV": 0.95, "is": "Hf between the sites. Nearest to the guest are 8 F at 1.96 to 2.23 Å."}, "H": {"r2SCAN_energy_eV": 1.28, "is": "Hf 1.0 Å from a site of F, with a displaced F atom 1.9 Å from it. Nearest to the guest are 8 F at 1.94 to 2.16 Å."}}, "hops": [{"hop": 1, "between": ["A", "F"], "largest_moves": "F by 1.1 Å, F by 1.0 Å and Hf by 0.9 Å", "r2SCAN_energies_along_it_eV": [0.0, 0.19, 0.27, 0.39, 0.52, 0.36]}, {"hop": 2, "between": ["G", "F"], "largest_moves": "Hf by 1.3 Å and F by 1.1 Å", "r2SCAN_energies_along_it_eV": [0.95, 1.08, 0.9, 0.61, 0.47, 0.47, 0.36]}, {"hop": 3, "between": ["H", "G"], "largest_moves": "F by 1.3 Å, Y by 1.1 Å and Hf by 0.8 Å", "r2SCAN_energies_along_it_eV": [1.28, 1.39, 1.52, 1.41, 1.28, 1.14, 0.95], "is_the_highest": true}, {"hop": 4, "between": ["A", "E"], "largest_moves": "F by 0.8 Å", "r2SCAN_energies_along_it_eV": [0.0, 0.08, 0.16, 0.16, 0.18]}, {"hop": 5, "between": ["B", "E"], "largest_moves": "F by 0.9 Å and Hf by 0.4 Å", "r2SCAN_energies_along_it_eV": [0.03, 0.1, 0.2, 0.15, 0.18]}, {"hop": 6, "between": ["B", "B"], "largest_moves": "F by 1.1 Å, F by 1.1 Å and Hf by 0.9 Å", "r2SCAN_energies_along_it_eV": [0.03, 0.37, 0.51, 0.89, 0.5, 0.38, 0.03]}], "a_sequence_of_hops_that_repeats": [1, 2, 3, 3, 2, 1, 4, 5, 6, 5, 4], "at_the_highest_saddle": "Nearest to the guest are 7 F at 1.92 to 2.13 Å."}, "r2SCAN_as_relaxed_by_sites_in_the_supercell_eV": {"64": 1.64, "256": 1.52, "64, for the larger cell's form and saddle": 1.56}, "structures": {"about": "The cells are the host's r²SCAN ones. The atoms are those within 4.5 Å of the guest, in Å from it, as r²SCAN relaxed them. The saddle needn't lie beside the lowest form.", "space_group": "Pnma (62)", "conventional_cell_ang": [[6.374, 0.0, 0.0], [0.0, 6.862, 0.0], [0.0, 0.0, 4.377]], "supercell_ang": [[12.748, 0.0, -8.754], [-12.748, 0.0, -8.754], [0.0, 13.723, 8.754]], "lowest_form": ["Hf 0.00 0.00 0.00", "F -0.83 -1.52 1.03", "F 0.01 2.01 -0.24", "F -1.53 -0.21 -1.31", "F 2.00 0.30 -0.11", "F 0.57 0.61 1.86", "F 1.03 -1.77 -0.41", "F -1.87 0.70 0.85", "F 0.58 0.42 -2.07", "Y 0.81 -1.81 -2.59", "F -1.20 -2.68 -1.51", "Y -2.84 -1.73 -0.11", "Y 2.27 2.31 0.77", "Y -1.23 2.11 -2.35", "F 2.45 -1.37 1.95", "F -1.34 -0.19 3.20", "Y 0.46 -1.62 3.05", "Y -1.31 2.06 2.62", "F 0.62 3.18 2.01", "F 2.91 -1.48 -2.17", "F 3.04 2.10 -1.47", "Y 3.75 -1.35 0.10", "F 0.75 3.20 -2.40", "F 0.70 -3.58 1.89", "F -2.42 3.19 0.92", "F -3.29 1.98 -1.47", "F 4.04 0.81 0.89", "F -0.66 -1.35 -3.97", "F -3.63 -1.46 2.01", "F -2.50 0.67 -3.56", "F -4.41 -0.17 -0.20", "F -1.44 -2.82 3.12"], "highest_saddle": ["Hf 0.00 0.00 0.00", "F -1.74 0.16 -0.80", "F 1.72 0.03 -1.08", "F 1.15 1.28 1.10", "F 0.02 -1.79 -1.00", "F -1.14 -0.94 1.45", "F 1.31 -1.15 1.13", "F 0.01 1.82 -1.11", "F -1.49 1.30 1.61", "Y 0.38 0.11 3.11", "Y -0.25 0.75 -3.25", "Y 3.34 0.09 0.63", "F -1.73 -1.09 -2.74", "Y -3.38 0.16 0.65", "F -0.66 -3.41 0.81", "F -2.97 -2.00 -0.17", "F -0.69 3.57 0.65", "Y 1.49 -3.44 0.09", "F -2.18 1.57 -2.65", "F 0.14 -2.12 3.14", "F -3.07 2.28 -0.18", "F 3.29 -2.02 -0.18", "F 2.52 0.14 2.93", "F 0.18 2.33 3.09", "F 1.19 -0.93 -3.60", "F 3.23 2.19 -0.22", "Y 1.53 3.66 0.06", "F 1.71 1.54 -3.27", "Y -1.76 -3.27 -1.70", "Y -1.79 3.59 -1.53", "F -4.25 0.07 -1.47"]}, "notes_on_the_results": {"doubts": ["The lowest form's or the saddle's largest moves, in the smaller cell and then in HSE06, add up to over 0.8 Å, so HSE06's value is less sure."]}, "warnings_in_any_run_including_those_set_aside": {"cutoff_below_recommended": "The cutoff of 420 eV is below the recommended 500 eV.", "changed_spin": "The magnetic moment of an atom or the cell changed by 0.1 Bohr magnetons between two SCF runs.", "changed_orbitals": "An atom's p, d or f electrons moved to other orbitals or atoms between two SCF runs.", "neb_end_point": "The last end point has a residual force of 1.39 eV/Å, so the barrier from this end point is underestimated.", "barrier_in_doubt": "The path is highest at an end point, so it has no barrier, to the accuracy of force_tolerance."}, "run_times": ["a first look at one charge, with several r²SCAN relaxations side by side, in our DFT code (65 atoms): 277 s on 16 vCPUs (AMD EPYC).", "a stretch of the search, which is many r²SCAN relaxations and elastic bands, in our DFT code, 5 runs (65 to 257 atoms): 959 to 6,429 s each on 16 vCPUs (AMD EPYC).", "r²SCAN single point, in our DFT code, 2 runs (65 atoms): 13 to 18 s each on 16 vCPUs (AMD EPYC).", "r²SCAN single point, at the higher cutoff and on the finer mesh, in our DFT code, 5 runs (257 atoms): 84 to 110 s each on 16 vCPUs (AMD EPYC, Intel Xeon).", "relaxations in r²SCAN and then in HSE06, in our DFT code, 3 runs (65 atoms): 43 to 60 s each on 16 vCPUs (AMD EPYC).", "elastic bands in r²SCAN and then in HSE06, with their ends' relaxations, in our DFT code, 2 runs (65 atoms): 379 to 398 s each on 16 vCPUs (AMD EPYC).", "HSE06 single point, in our DFT code (65 atoms): 36 s on 16 vCPUs (AMD EPYC).", "r²SCAN single points that test a closed shell against spin-polarised states, in our DFT code, 3 runs (65 to 257 atoms): 44 to 219 s each on 16 vCPUs (AMD EPYC)."]}